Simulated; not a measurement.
{"formula": "Ba2Sn(OH)8", "space_group": "P2_1/c", "property": "spin–orbit splittings at the band edges", "method": {"name": "r²SCAN with spin–orbit coupling", "program": "dft", "known_error": "In our tests on 11 semiconductors with no atom heavier than tellurium, r²SCAN's split-off energies were typically 5% under the measured ones (in Carrier and Wei, arXiv:cond-mat/0403409), while its gaps are usually too narrow, and its spin splittings have had only one test against measurement (Sakano et al., arXiv:1205.3005)."}, "notes": ["The bands, and so the gap, were made self-consistent with spin–orbit coupling, with no atom moved.", "The crystal has an inversion, which with time reversal keeps every level twofold, so no band's spins are split.", "Coordinates of k are in the reciprocal axes of the conventional cell.", "The remaining notes are on the crystal's structure and ground state.", "The gap in r²SCAN is typically 20 to 30% too narrow, by our tests."], "structure": {"cell": {"a": 6.2, "b": 11.427, "c": 6.462, "beta": 113.88}, "sites": [["Ba", "4e", 0.2751, 0.131, 0.6078], ["Sn", "2a", 0, 0, 0], ["O", "4e", 0.0056, 0.1666, 0.8725], ["O", "4e", 0.1158, 0.5593, 0.2618], ["O", "4e", 0.3448, 0.0313, 0.2314], ["O", "4e", 0.4218, 0.7285, 0.4592], ["H", "4e", 0.1492, 0.6947, 0.7321], ["H", "4e", 0.2309, 0.6238, 0.3343], ["H", "4e", 0.3448, 0.7425, 0.0522], ["H", "4e", 0.4171, 0.0856, 0.1634]], "relaxed_in": "r²SCAN", "starting_structure": "a guess, made by putting other elements into another crystal's structure, and relaxing or resizing it with learned potentials"}, "values": {"r²SCAN_gap_without_the_coupling_eV": 4.51, "r²SCAN_gap_with_the_coupling_eV": 4.5, "valence_top_at": "near k = (0.08, 0, 0)", "conduction_bottom_at": "Γ", "valence_spin_splitting_meV": 0, "valence_spin_splitting_coefficient_α_eV_Å": 0, "conduction_spin_splitting_meV": 0, "conduction_spin_splitting_coefficient_α_eV_Å": 0}, "ground_state": {"method": "r²SCAN", "program": "dft", "energy_above_hull_meV_per_atom": 0, "magnetic_order": "none"}, "notes_on_the_results": {"notes": ["Without the coupling, neither edge is a threefold level that lies clear of the other bands, so no split-off energy is given."]}, "run_times": {"this_property": ["r²SCAN+SOC single point with band energies (38 atoms, 24 k-points, with a search for the band edges over many further k-points): 35 s on 16 vCPUs (Intel Xeon)."]}}